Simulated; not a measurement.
{"formula": "Y8Ge3TeSe4", "space_group": "R-3m", "property": "relaxed structure and formation energy", "method": {"name": "r²SCAN+rVV10", "program": "dft"}, "notes": ["A learned potential took the relaxation's first steps, and DFT finished it. No distortion of lower symmetry was looked for, except any that an order of spins or orbitals brings, so the crystal may be unstable against one.", "The values with spin–orbit coupling rest on a further run, with no atom moved. All the others leave it out.", "The hull is built from a list of measured and predicted phases of these elements, in the same method. Most of those were relaxed by a learned potential and then loosely by DFT, which in a few left the potential's cell as it was.", "In our tests the cohesive energies of 22 transition metals missed by 0.4 eV per atom on average, and a compound carries its elements' errors in proportion.", "The states at the Fermi level are averaged over about 0.1 eV.", "A label such as Y1 counts that element's sites, in the structure's order.", "The formation energy is relative to hcp Y (ferromagnetic in r²SCAN+rVV10, unlike the real metal; the moments lower that metal by about 40 meV per Y atom), diamond Ge, trigonal Te and trigonal Se.", "Our list of phases has no other structure of this formula, so none was compared."], "values": {"formation_energy_eV_per_atom": -1.715, "energy_above_hull_meV_per_atom": 26, "cohesive_energy_eV_per_atom": 5.48, "band_gap_eV": 0.0, "states_at_fermi_level_per_eV_per_atom": 0.22, "unenhanced_sommerfeld_coefficient_mJ_per_K2_per_mol_of_atoms": 0.52, "density_g_per_cm3": 5.66, "volume_Å3_per_atom": 25.17, "magnetic_order": "none", "formation_energy_with_spin_orbit_eV_per_atom": -1.714, "band_gap_with_spin_orbit_eV": 0.0, "states_at_fermi_level_with_spin_orbit_per_eV_per_atom": 0.22, "dimensions_of_bonding": 3, "is_polar": false, "nearest_neighbours_Å": {"Y–Ge": 2.86, "Y–Se": 2.87, "Y–Te": 3.0}, "neighbours": {"Y1": "3 Ge at 2.88 Å and 3 Se at 2.98 Å", "Y2": "2 Ge at 2.86 Å, 3 Se (1 at 2.87 and 2 at 3.00 Å) and 1 Te at 3.00 Å", "Ge": "6 Y (4 at 2.86 and 2 at 2.88 Å) [octahedron]", "Te": "6 Y at 3.00 Å [TeY₆ octahedron]", "Se1": "6 Y at 2.87 Å [SeY₆ octahedron]", "Se2": "6 Y (2 at 2.98 and 4 at 3.00 Å) [SeY₆ octahedron]"}, "shortest_distances_of_other_pairs_Å": {"Y–Y": 3.96}, "lowest_mixture_of_other_formulas": [{"formula": "Y3GeSe2", "space_group": "Immm", "share_of_atoms": 0.562, "formation_energy_eV_per_atom": -1.843, "structure_is_from": "OQMD"}, {"formula": "Y8Ge3Te4Se", "space_group": "R-3m", "share_of_atoms": 0.25, "formation_energy_eV_per_atom": -1.569, "structure_is_from": "Alexandria"}, {"formula": "Y2GeSe", "space_group": "I4_1/amd", "share_of_atoms": 0.188, "formation_energy_eV_per_atom": -1.663, "structure_is_by_analogy": true}], "energy_above_that_mixture_meV_per_atom": 26}, "structure": {"cell": {"a": 8.301, "c": 20.242}, "sites": [["Y", "6c", 0, 0, 0.2454], ["Y", "18h", 0.1588, 0.8412, 0.0856], ["Ge", "9d", 0.5, 0, 0.5], ["Te", "3b", 0, 0, 0.5], ["Se", "3a", 0, 0, 0], ["Se", "9e", 0.5, 0, 0]], "relaxed_in": "r²SCAN+rVV10", "before_relaxation": {"source": "a calculated one from the Alexandria database", "space_group": "R-3m", "cell": {"a": 8.346, "c": 20.37}, "sites": [["Y", "6c", 0, 0, 0.2457], ["Y", "18h", 0.159, 0.841, 0.0855], ["Ge", "9d", 0.5, 0, 0.5], ["Te", "3b", 0, 0, 0.5], ["Se", "3a", 0, 0, 0], ["Se", "9e", 0.5, 0, 0]]}}, "notes_on_the_results": {"notes": ["Through its 3 Se, Y1 shares edges with 3 Y, and corners with 9 Y (Y–Se–Y 88 to 180°). Through its 1 Te and 3 Se, Y2 shares edges with 5 Y, and corners with 10 Y (Y–Se/Te–Y 87 to 180°). That count leaves out Ge.", "No lower state came from starting with parallel spins."], "on_the_method": {"known_error": "On compounds with a large volume per atom in our tests, it missed measured formation enthalpies by 0.06 eV per atom and volumes by 1.7% on average. Its competing phases and elements may have used any of our builds. Put on one zero, their energies agreed within 0.13 meV per atom in nine of ten, but about one magnetic run in fifty ended in another state."}}, "run_times": {"relaxation_and_ground_state": ["The learned potential PET-MAD, first guess at the structure, which DFT may not use (16 atoms): 10 s on 4 vCPUs (AMD EPYC).", "r²SCAN+rVV10 single point, 2 runs (16 atoms): 12 s (108 k-points, light settings) and 21 s (3×3×3 k-mesh, spin-polarised) on 4 vCPUs (AMD EPYC).", "r²SCAN+rVV10 single point, 3 runs (16 atoms): from 8 s (108 k-points, spin-polarised, light settings) to 18 s (8×8×8 k-mesh) on 16 vCPUs (AMD EPYC), summing to 35 s.", "r²SCAN+rVV10 relaxation (16 atoms, 98 k-points, 5 steps): 11 s on 16 vCPUs (AMD EPYC).", "r²SCAN+rVV10 single point with band energies (16 atoms, 5×5×5 k-mesh, bands at 65 k-points): 17 s on 16 vCPUs (AMD EPYC).", "r²SCAN+rVV10 single point with density of states (16 atoms, 4×4×4 k-mesh, 8×8×8 k-mesh for the density of states): 12 s on 16 vCPUs (AMD EPYC).", "r²SCAN+rVV10+SOC single point with density of states (16 atoms, 4×4×4 k-mesh, 8×8×8 k-mesh for the density of states): 36 s on 16 vCPUs (AMD EPYC).", "Together these used 32 vCPU-minutes."]}}